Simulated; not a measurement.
{"formula": "Yb2MgS4", "space_group": "Fd-3m", "property": "surface energy and band edges", "of": {"face": "(1 1 0)", "terminations": ["YbS2, with YbMgS2 at 1.95 Å beneath it as cut", "YbMgS2, with YbS2 at 1.95 Å beneath it as cut"]}, "method": {"name": "r²SCAN on a slab", "program": "dft", "known_error": "Magnets with a gap are untested, and on ten faces of other crystals ionisation energies were on average 0.8 eV too low in r²SCAN and 0.4 eV off in HSE06, and up to 1.7 and 1.1 too low."}, "notes": ["The slab was started in the crystal's magnetic order, and no other was tried at the face.", "Its f electrons can settle in other orbitals than the crystal's, which isn't checked directly. In our tests that moved a metal's surface energy by about 0.1 J/m², and made an oxide's far too high.", "The band edges given are the crystal's own.", "The surface stress is rough: in our test on one face of a metal, it went from 0.8 to 1.9 N/m with the mesh and the thickness.", "The moments are sizes, for each element's outermost atoms, however deep those lie. Each is within a sphere whose radius is about 0.4 of its atom's shortest bond, so a change in that bond at the face changes the value by that alone.", "The cut breaks 9.3 Yb–S (2.70 Å) and 2.3 Mg–S (2.47 Å) bonds per nm², for the two new faces together.", "The slab's two sides differ, so its energy and stress are their means, and any pair of numbers is in the order of the terminations.", "The slab's atoms weren't shaken in DFT, so any distortion that orders the orbitals at the face may have been missed. In our tests with a U on six faces whose ions have a choice of orbitals, shaking lowered two surface energies, by 12 and 23%.", "The slab is bare and stoichiometric. A learned potential (PET-OMat) chose its cut and starting positions, from which r²SCAN relaxed it, with its middle held. A reconstruction may have been missed.", "The values leave out spin–orbit coupling.", "The remaining notes are on the crystal's structure and ground state.", "r²SCAN binds trivalent Yb too weakly, by about 0.6 eV for each Yb atom beyond its usual error, and divalent YbCl₂ by 0.4, in our tests against measurement. It also puts Yb's filled 4f levels too high, which narrows the gap of a compound of divalent Yb or closes it.", "Beside the open 4f shell of trivalent Ce, Eu or Yb, the gap in r²SCAN usually opens at the 4f levels, and was 4 to 8 times too narrow in our tests on five oxides.", "r²SCAN can choose the wrong magnetic order, or give one to a crystal that really has none."], "caution": "Some of these results are doubtful; see the notes after them.", "structure": {"origin_choice": 2, "cell": {"a": 11.009}, "sites": [["Yb", "16c", 0, 0, 0], ["Mg", "8b", 0.375, 0.375, 0.375], ["S", "32e", 0.2453, 0.2453, 0.2453]], "relaxed_in": "r²SCAN", "starting_structure": "a measured one from the Crystallography Open Database", "slab": {"atoms": 84, "thickness_A": 23.4, "surface_cell": {"a": 7.78, "b": 11.01, "gamma": 90.0}}}, "values": {"mean_surface_energy_J_per_m2": 0.64, "ionisation_energy_eV": [5.17, 5.88], "electron_affinity_eV": [5.06, 5.77], "work_function_eV": [5.14, 5.85], "mean_tensile_surface_stress_averaged_over_directions_N_per_m": 0.0, "outer_atoms_move_out_from_slab_middle_A": [{"S": 0.07, "Yb": -0.21}, {"Mg": -0.72, "S": 0.14, "Yb": -0.41}], "moment_within_spheres_of_topmost_atoms_μB": [{"Yb": 0.62}, {"Yb": 0.67}], "their_moment_within_spheres_in_the_crystal_μB": [{"Yb": 0.75}, {"Yb": 0.75}]}, "ground_state": {"method": "r²SCAN", "program": "dft", "energy_above_hull_meV_per_atom": 57, "magnetic_order": "antiferromagnetic", "kind_of_order_is_decided_in_this_method": false}, "notes_on_the_results": {"notes": ["Relaxing forms new S–S bonds of 2.12 Å.", "The slab has no gap. That may be because its faces have states of their own or charge passes between them, but also because its d or f electrons have filled other orbitals than in the crystal, so all its values are doubtful.", "A calculation of the band edges in HSE06 failed.", "Another cut of this face gives 0.8 J/m², as the mean of its two sides.", "Another cut of this face gives 0.88 J/m².", "The remaining notes are on the crystal's structure and ground state.", "Learned potentials relaxed some other structures of this formula and put them higher, and DFT didn't calculate them, so one may still be lower.", "The magnetic order is undecided, since the states that were compared may fill their orbitals differently.", "The ground state's band edges weren't searched for again with spin–orbit coupling, so its gap with that may be too wide."]}, "run_times": {"this_property": ["The learned potential PET-OMat, first guess at the structure, which DFT may not use (28 atoms): 10 s on 4 vCPUs (AMD EPYC).", "The learned potential PET-OMat, screening and relaxations of candidate slabs, 4 runs: from 46 s (at most 96 atoms, 1 face) to 5.0 min (at most 170 atoms, 2 faces) on 16 vCPUs, summing to 12 min.", "r²SCAN single point, 19 runs (spin-polarised): from 62 s (28 atoms, 60 k-points) to 24 min (56 atoms, 35 k-points, cell with vacuum) on 16 vCPUs (Intel Xeon), summing to 2.4 h.", "r²SCAN single point, 7 runs (spin-polarised, cell with vacuum): from 10 min (84 atoms, 35 k-points) to 26 min (112 atoms, 28 k-points) on 32 vCPUs, summing to 2.3 h.", "r²SCAN relaxation in a fixed cell, 13 runs (spin-polarised, cell with vacuum): from 3.9 min (56 atoms, 6 k-points, 5 steps) to 39 min (84 atoms, 15 k-points, 8 steps) on 16 vCPUs, summing to 3.1 h.", "r²SCAN relaxation in a fixed cell, 2 runs (spin-polarised, cell with vacuum): 21 min (112 atoms, 15 k-points, 6 steps) and 34 min (84 atoms, 20 k-points, 19 steps) on 32 vCPUs (Intel Xeon).", "r²SCAN single point with band energies (112 atoms, 28 k-points, bands at 17 k-points, spin-polarised, cell with vacuum): 19 min on 32 vCPUs (Intel Xeon).", "r²SCAN single point with band energies (28 atoms, 18 k-points, bands at 1 k-point, spin-polarised): 38 s on 4 vCPUs (Intel Xeon).", "r²SCAN single point with band energies, 2 runs (spin-polarised): 17 s (28 atoms, 32 k-points, bands at 1 k-point) and 26 min (84 atoms, 35 k-points, bands at 14 k-points, cell with vacuum) on 16 vCPUs (Intel Xeon).", "HSE06 single point with band energies (28 atoms, 18 k-points, bands at 2 k-points, spin-polarised): 17 min on 32 vCPUs (AMD EPYC).", "HSE06 single point, with its SCF unconverged, 10 runs (56 atoms, 6 k-points, spin-polarised, cell with vacuum): 27 to 52 min each on 32 vCPUs (Intel Xeon), summing to 6.8 h.", "Together these used 437 vCPU-hours.", "These runs were for 5 cuts of its faces together."]}}